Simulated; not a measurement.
{"formula": "Co2GeO4", "space_group": "Fd-3m", "property": "magnetic ordering temperature, exchange couplings and magnons", "method": {"name": "r²SCAN+U (U = 2.3 eV on Co) fit to collinear orders' energies, with a classical Monte Carlo", "program": "The DFT code and UppASD 6.0.2", "known_error": "On oxides and fluorides with a U it was mostly too low, and came within a quarter of the measured ordering temperature for 7 of 9 in our first test but only 1 of 11 in a second, where it gave 0.1 to 2 times the measured one, and it was far too high for a ferromagnetic iodide."}, "notes": ["These values belong to the calculated collinear order, which may well not be the real one, and another order would have others.", "The couplings are from the energies of collinear orders, with the relaxed crystal held. 62 runs were made, in cells of up to 56 atoms. The k-meshes have 54 to 108 points.", "The model leaves out anisotropy, which can hold a collinear order against a small gain.", "The Curie–Weiss temperature is much rougher than an ordering temperature, and can have the wrong sign where couplings compete.", "A coupling's neighbours are the number of such pairs that an atom of its first site has, on average.", "With the same couplings, quantum spins S would have mean-field and Curie–Weiss temperatures (S + 1)/S times as large as these classical ones.", "With a U the couplings and magnons may still be too strong. Classical spins order too low, which can hide that in the temperature.", "The remaining notes are on the crystal's structure and ground state.", "In our tests on oxides, the gap in r²SCAN with a U missed measured ones by 0.5 eV on average, and was about as often too wide as too narrow.", "r²SCAN+U can choose the wrong magnetic order, or give one to a crystal that really has none."], "caution": "Some of these results are doubtful; see the notes after them.", "structure": {"origin_choice": 2, "cell": {"a": 8.335}, "sites": [["Co", "16c", 0, 0, 0], ["Ge", "8b", 0.375, 0.375, 0.375], ["O", "32e", 0.2517, 0.2517, 0.2517]], "relaxed_in": "r²SCAN+U (U = 2.3 eV on Co)", "starting_structure": "a calculated one from the Materials Project"}, "values": {"neel_temperature_K": null, "mean_field_temperature_K": null, "curie_weiss_temperature_K": 48, "model_keeps_the_order": false, "magnon_bandwidth_meV": null, "mean_spins_with_what_they_induce_μB": {"Co": 3.0}, "chief_couplings": [{"pair": "Co–Co", "distance_Å": 2.95, "neighbours": 2, "spins": "parallel", "J_meV": 4.57}, {"pair": "Co–Co", "distance_Å": 2.95, "neighbours": 1, "spins": "parallel", "J_meV": 4.3}, {"pair": "Co–Co", "distance_Å": 2.95, "neighbours": 2, "spins": "half opposed", "J_meV": 3.31}, {"pair": "Co–Co", "distance_Å": 2.95, "neighbours": 1, "spins": "half opposed", "J_meV": 1.73}, {"pair": "Co–Co", "distance_Å": 5.1, "neighbours": 2, "spins": "half opposed", "J_meV": 0.19}, {"pair": "Co–Co", "distance_Å": 5.1, "neighbours": 2, "spins": "half opposed", "J_meV": 0.14}, {"pair": "Co–Co", "distance_Å": 5.1, "neighbours": 2, "spins": "half opposed", "J_meV": 0.12}, {"pair": "Co–Co", "distance_Å": 5.1, "neighbours": 2, "spins": "opposed", "J_meV": 0.08}, {"pair": "Co–Co", "distance_Å": 5.1, "neighbours": 1, "spins": "parallel", "J_meV": 0.06}, {"pair": "Co–Co", "distance_Å": 5.1, "neighbours": 2, "spins": "parallel", "J_meV": 0.05}, {"pair": "Co–Co", "distance_Å": 5.1, "neighbours": 1, "spins": "opposed", "J_meV": 0.01}, {"pair": "Co–Co", "distance_Å": 5.89, "neighbours": 2, "spins": "half opposed", "J_meV": -1.26}, {"pair": "Co–Co", "distance_Å": 5.89, "neighbours": 1, "spins": "opposed", "J_meV": -1.22}, {"pair": "Co–Co", "distance_Å": 5.89, "neighbours": 1.5, "spins": "67% opposed", "J_meV": -1.2}, {"pair": "Co–Co", "distance_Å": 5.89, "neighbours": 0.5, "spins": "parallel", "J_meV": -1.19}, {"pair": "Co–Co", "distance_Å": 5.89, "neighbours": 1, "spins": "parallel", "J_meV": -1.14}, {"pair": "Co–Co", "distance_Å": 5.89, "neighbours": 1, "spins": "opposed", "J_meV": -0.38}, {"pair": "Co–Co", "distance_Å": 5.89, "neighbours": 1, "spins": "parallel", "J_meV": -0.34}, {"pair": "Co–Co", "distance_Å": 5.89, "neighbours": 2, "spins": "half opposed", "J_meV": -0.33}, {"pair": "Co–Co", "distance_Å": 5.89, "neighbours": 1, "spins": "opposed", "J_meV": -0.32}, {"pair": "Co–Co", "distance_Å": 5.89, "neighbours": 1, "spins": "parallel", "J_meV": -0.29}, {"pair": "Co–Co", "distance_Å": 6.59, "neighbours": 6, "spins": "opposed", "J_meV": -0.15}, {"pair": "Co–Co", "distance_Å": 6.59, "neighbours": 4, "spins": "half opposed", "J_meV": -0.09}, {"pair": "Co–Co", "distance_Å": 6.59, "neighbours": 2, "spins": "half opposed", "J_meV": -0.06}]}, "measured": ["The measured magnetic order is antiferromagnetic, with k = (1/2, 1/2, 1/2), by neutron diffraction, at low temperature (quoted by Tomiyasu et al., arXiv:1102.4395, 2011).", "The measured Néel temperature is about 21 K (quoted by Tomiyasu et al., arXiv:1102.4395, 2011).", "A real order can be non-collinear, or repeat over a longer distance than any of the few arrangements that are calculated.", "Measured: Curie-Weiss temperature 90 K (spinel).", "Measured: Curie-Weiss temperature 80 K (spinel)."], "ground_state": {"method": "r²SCAN+U", "program": "dft", "energy_above_hull_meV_per_atom": 0, "magnetic_order": "antiferromagnetic", "kind_of_order_is_decided_in_this_method": null}, "notes_on_the_results": {"notes": ["They are fitted to E = −Σ J e·e over pairs of unit vectors, so a positive J favours parallel spins. There are 30 couplings, out to 6.6 Å, which take in those of longer bonds. The fit misses the energies by 0.01 meV per spin, where those energies span 17 meV per spin. Its orbitals' filling has less symmetry than its atoms, so pairs that only the atoms' symmetry relates have couplings of their own, and the spins' order is given its best orientation to the orbitals. The model keeps that filling at every temperature.", "All of one atom's couplings add up to: Co +14.5 meV. In such a sum each counts as positive where it favours this order. In the model, parallel spins lie 1.1 meV per spin above this order, with the structure held.", "Cooled in UppASD, the model ends in a spiral or canted state, 1.9 meV per spin below this order. That gain is 20.9% of the cooled state's energy. In that state the Co–Co pairs at 2.95 Å that are opposed in this order have a mean cosine of +0.39, and the Co–Co pairs at 2.95 Å that are parallel in this order have a mean cosine of +0.72.", "In a classical Monte Carlo (UppASD) the cooled state orders at 44 K, against 81 K in mean field. Since that state isn't the collinear order that was calculated, neither of its temperatures is given as a value.", "The remaining notes are on the crystal's structure and ground state.", "Whether the kind of order is decided isn't given, since it didn't pass our checks.", "One compound that might be among its lowest competing phases, Co₂₉Ge₁₃O₅₆ (from the Materials Project, space group R3, with 98 atoms in its primitive cell), went uncalculated, so the energy above the hull may be too low."]}, "run_times": {"this_property": ["r²SCAN+U single point, 62 runs (spin-polarised): from 29 s (28 atoms, 108 k-points) to 9.0 min (56 atoms, 54 k-points) on 16 vCPUs (Intel Xeon), summing to 3.3 h.", "UppASD, classical Heisenberg Monte Carlo temperature scan with the model's ground state (8 spins and 168 couplings per cell, supercells of some thousands of spins): 38 s on 16 vCPUs (AMD EPYC).", "Together these used 54 vCPU-hours."]}}